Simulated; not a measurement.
{"property": "core-level binding energies and their shifts (XPS)", "surface": "bare monoclinic HfO₂(-111)", "species": "SiH4 (silane), adsorbed whole. Its Si is bonded to 1 O of the surface; 2 of its H are each bonded to 1 Hf of the surface.", "structure_from": "r²SCAN+rVV10 in our DFT code relaxed it, after a search with a learned potential. It's the lowest structure found in which the adsorbate stays whole, but the search also met a lower product of a reaction. In that functional it lies at -0.80 eV from the clean slab and the free adsorbate.", "series": ["Core levels after adsorption of the hydrides of Si, P, S and Cl on bare monoclinic HfO₂(-111), changing the element", "Core levels after adsorption of the chlorosilanes on bare monoclinic HfO₂(-111), changing the number of Cl", "Core levels after adsorption of the methylsilanes on bare monoclinic HfO₂(-111), changing the number of methyl groups", "Core levels after adsorption of the dimethylaminosilanes on bare monoclinic HfO₂(-111), changing the number of amino groups", "Core levels after adsorption of SiHx on bare monoclinic HfO₂(-111), changing the number of H", "Core levels after adsorption of the compounds SiX4 on bare monoclinic HfO₂(-111), changing the ligands", "Core levels after adsorption of the compounds MH4 on bare monoclinic HfO₂(-111), changing the central atom M", "Core levels after adsorption of SiH4 on bare oxides, changing the oxide", "Core levels after adsorption of SiH4 on bare HfO₂, changing its form and face", "Core levels after adsorption of SiH4 on monoclinic HfO₂(-111), changing how the surface is ended"], "slab": "The slab was cut from the bulk crystal, with 3 trilayers, of which the lowest is held. Its back is bare and relaxed. Here its cell has 72 O, 36 Hf, Si and 4 H in all, on 1.31 nm², which makes 0.76 of the added species per nm².", "definition": "A binding energy is the energy that takes one electron out of that atom's core shell, with the other electrons relaxed and the nuclei held, as in the main line of an X-ray photoelectron spectrum (XPS). It counts from the clean face's vacuum level, with the substrate's own lines held where they are on the clean face, as spectra are aligned in practice. A measured spectrum counts from the sample's Fermi level, and so lies several eV lower, so it's the distances between the lines here, the substrate's included, that compare with one. A shift is this line less the other, so that a positive one is a higher binding energy. Its initial-state part is the change in the depth of the shell's Kohn–Sham level without a hole, and its final-state part is the rest, which is negative where the hole is better screened. Satellites, multiplets and vibrations are left out.", "method": "Plane-wave PAW DFT in VASP 6.6.1, in r²SCAN, HSE06 and PBEsol, all on that one structure, with a cutoff of 450 eV, real-space projectors, Gaussian smearing of 0.05 eV, the Γ point, and the Coulomb kernel cut off across the vacuum. The PAW files are O, Hf_sv_GW, Si_GW and H. Each energy is the difference of two self-consistent total energies, with and without the hole (ΔSCF). The hole is spherical and has no spin, and the rest of the core is frozen. The runs have no spin. The electron leaves the slab. Our own classical correction turns the thin slab, with a hole in every cell, into a thick solid with one hole. It treats the hole as a charge in a layered dielectric (after Komsa and Pasquarello, Phys. Rev. Lett. 110, 095505, 2013), whose permittivity is the slab's own answer to a field in r²SCAN. With a hole the bands' fillings are held, with few or no empty bands, so VASP's warnings of too few bands and of their order are expected. The energy is minimised until a step gains under 3 meV, or for at most 16 steps (twice, if those still gain over 30), in PBEsol from the ground state's orbitals, and then in each other functional from the last one's. That aims at the state which grows out of the ground state, though where the hole pulls an empty level down, electrons can drift into it. Charges are Bader's, from critic2, and count the hole's own. They're only a rough guide to a shift, since a hole makes its atom's basin swell, and the border between two atoms of one element moves easily. So a species' gain of Bader electrons overstates what the hole draws from the slab, most of all where its atom is bonded to the surface. A bond here is a distance within about 0.4 Å of the sum of two covalent radii.", "scale": "The calculation gives only differences, so each functional is made to match one measured line of each element, which no shift depends on: Si 2p3/2 at 107.1 eV in SiH4 gas (our estimate from the 107.3 eV that Ozaki et al., 2016 give for Si 2p, which we take for the doublet's centre); O 1s at 539.9 eV in H2O gas (as given by Ozaki et al., 2016); Hf 4f7/2 at 14.2 eV from the Fermi level in hafnium (as given by the X-Ray Data Booklet), with HSE06 made to match r²SCAN on HfCl4 gas instead. ", "known_errors": "Our lab check was on OH, water and small molecules on oxides, half of them on TiO₂. r²SCAN missed 14 measured shifts between two lines of one element in one sample by 0.30 eV on average, or 11% of their mean size (HSE06 by 0.31 eV and PBEsol by 0.29 eV), and by 1.1 at most, and had the right sign in 14 of the 14 of 0.2 eV or more. It missed 4 distances between lines of unlike elements by 0.34 eV on average, or 0.16% (HSE06 by 0.26 eV and PBEsol by 0.53 eV), and by 0.5 at most. That met our own marks. It had no case like this one, with such a species on this sort of substrate, so these values' errors may be larger. A transition metal's own line in a compound is less sure: r²SCAN missed 6 measured shifts of Ti, Cr, Fe and Co between gases by 0.45 eV on average, or 18% (HSE06 by 0.30 eV). The scale of Hf is set in a metallic crystal, and carries over to other materials less well. On such scales r²SCAN's binding energies of gases were off from measurements by -0.1 to +0.1 eV for Sn, -1.2 to -0.3 eV for Ti, -1.1 to -0.3 eV for Cr, +0.3 to +0.4 eV for Fe and +0.2 to +0.9 eV for Co (at most 0.3%), and no other element was tested. A distance between such a line and another element's has that error too, and shifts between like compounds should be surer. On the molecules by which we chose the PAW files, r²SCAN's shifts differed on average from those of all-electron PySCF, whose whole core relaxes, by 0.18 eV for Si (7%; 6 molecules; 0.11 eV in the final-state part alone), 0.03 eV for O (2%; 8 molecules; 0.05 eV in the final-state part alone) and 0.04 eV for Hf (2%; 3 molecules; 0.25 eV in the final-state part alone). In tests on a few insulators and semiconductors, a line moved by 0.03 eV on average and 0.16 at most with the holes twice as far apart, at the same coverage (21 holes, in PBEsol); by 0.03 eV on average and 0.10 at most with a thicker slab (9 holes, in PBEsol); by 0.01 eV on average and 0.08 at most with a finer k-mesh (15 holes, in PBEsol); by 0.03 eV on average and 0.13 at most with a cutoff of 600 eV and exact projectors (9 holes, in r²SCAN). Between our thin slabs of one compound, the distance of the substrate's own lines from each other varies by up to about 0.4 eV (0.7 in SrTiO₃). No shift of a surface species from a free molecule was checked against measurements, and such a one also has the error of the face's vacuum level. The lines are for this coverage, and include the field of the species in the other cells. In three PBEsol tests outside metals, a quarter of the coverage moved a line by 0.14 to 0.37 eV, or 14 to 27% of the species' change to the vacuum level. A line also depends on its structure: bonds 0.02 Å shorter moved one molecule's Hf 4f by 0.22 eV.", "substrate": {"about": "Its own lines are of a hole on one atom near the clean slab's middle, which is only 4 Å under its outermost atoms, moved by their initial-state shifts to the mean of that element's atoms there.", "binding_energy_eV": {"Hf 4f7/2": {"r²SCAN": 21.57, "HSE06": 21.54, "PBEsol": 21.24}, "O 1s": {"r²SCAN": 535.48, "HSE06": 535.48, "PBEsol": 535.65}}, "standard_deviation_of_those_atoms'_levels_in_r²SCAN_eV": {"Hf": 0.1, "O": 0.33}, "electronic_permittivity_in_the_slab's_middle_in_r²SCAN": 4.5, "change_of_the_vacuum_level_from_the_clean_face's_in_r²SCAN_eV": 0.29}, "lines": [{"line": "Si 2p3/2", "atom": "Si1", "which_is": "Si in SiH4, bonded to 4 H, and to O of the surface", "atoms_like_it_with_itself": 1, "bond_lengths_ang": {"H": [1.48, 1.52, 1.59, 1.65], "surface O": [1.73]}, "height_over_the_clean_face's_outermost_heavy_atom_ang": 1.1, "binding_energy_eV": {"r²SCAN": 105.77, "HSE06": 105.84, "PBEsol": 105.68}, "shifts": [{"from": "free SiH4's Si bonded to 4 H", "eV": {"r²SCAN": -1.33, "HSE06": -1.26, "PBEsol": -1.42}, "initial-state_part_in_r²SCAN_eV": 0.57, "final-state_part_in_r²SCAN_eV": -1.9}], "in_r²SCAN": {"bader_charge_without_and_with_the_hole_e": [2.78, 2.05], "species'_gain_of_bader_electrons_with_the_hole": 0.4, "correction_for_the_hole's_images_already_included_eV": 2.46}}, {"line": "O 1s", "atom": "O2", "which_is": "surface O bonded to 2 Hf, and to Si of the species", "atoms_like_it_with_itself": 1, "bond_lengths_ang": {"Hf": [2.06, 2.19], "species Si": [1.73]}, "height_over_the_clean_face's_outermost_heavy_atom_ang": 0.0, "binding_energy_eV": {"r²SCAN": 535.37, "HSE06": 535.34, "PBEsol": 535.52}, "shifts": [{"from": "the substrate's own line", "eV": {"r²SCAN": -0.12, "HSE06": -0.14, "PBEsol": -0.13}, "initial-state_part_in_r²SCAN_eV": -0.55, "final-state_part_in_r²SCAN_eV": 0.43}], "in_r²SCAN": {"bader_charge_without_and_with_the_hole_e": [-1.45, -0.87], "correction_for_the_hole's_images_already_included_eV": 2.31}}, {"line": "Hf 4f7/2", "atom": "Hf3", "which_is": "surface Hf bonded to H and 6 O", "atoms_like_it_with_itself": 2, "bond_lengths_ang": {"H": [2.03], "O": [2.06, 2.09, 2.13, 2.19, 2.2, 2.21]}, "height_over_the_clean_face's_outermost_heavy_atom_ang": -0.9, "binding_energy_eV": {"r²SCAN": 21.47, "HSE06": 21.44, "PBEsol": 21.13}, "shifts": [{"from": "the substrate's own line", "eV": {"r²SCAN": -0.1, "HSE06": -0.1, "PBEsol": -0.11}, "initial-state_part_in_r²SCAN_eV": -0.14, "final-state_part_in_r²SCAN_eV": 0.04}], "in_r²SCAN": {"bader_charge_without_and_with_the_hole_e": [2.6, 2.7], "range_of_the_like_atoms'_initial-state_shifts_from_this_one_eV": [0.0, 0.14], "correction_for_the_hole's_images_already_included_eV": 2.24}}], "agreement_of_the_functionals": {"shifts_whose_sign_they_agree_on": 2, "shifts_whose_sign_they_disagree_on": 0, "other_shifts_within_0.1_eV_of_zero_in_one_or_more": 1, "their_mean_span": "0.07 eV, or 13% of the shifts' mean size"}, "clean_face's_top_atoms'_binding_energies_in_r²SCAN_eV": ["O bonded to 2 Hf, 0.0 Å deep: 534.35", "Hf bonded to 6 O, 1.4 Å deep: 21.67", "O bonded to 3 Hf, 0.5 Å deep: 535.17", "Hf bonded to 7 O, 1.4 Å deep: 21.33", "O bonded to 4 Hf, 2.2 Å deep: 535.37", "O bonded to 3 Hf, 1.0 Å deep: 535.04", "O bonded to 3 Hf, 2.5 Å deep: 535.28"], "structure": {"about": "In Å, with z along the outward normal. The atoms with lines are numbered, and the rest of the species and the slab's nearest atoms follow.", "cell_ang": [[11.87, 0.0, 0.0], [-4.945, 11.033, 0.0], [0.0, 0.0, 22.0]], "atoms": ["Si1 0.00 0.00 0.00", "O2 0.01 -1.31 -1.12", "Hf3 -1.86 -0.62 -2.04", "H 1.36 0.56 -0.60", "H -0.37 1.43 0.35", "H 0.40 -0.62 1.28", "H -1.63 -0.27 -0.06", "O -0.83 -1.55 -3.56", "Hf 0.94 -2.36 -2.64", "O -0.53 0.98 -2.29", "Hf 1.47 1.54 -2.48", "O -3.58 -0.55 -3.28", "O -2.93 -2.50 -1.66", "O -2.91 1.28 -1.63", "O 3.45 1.16 -1.76", "O 1.91 -0.43 -3.08", "O -0.28 -3.96 -2.14", "O 2.75 -2.43 -1.59", "O 0.35 3.32 -2.16", "Hf -1.68 2.79 -2.29", "Hf -4.81 -2.12 -2.56", "Hf 3.95 -0.87 -2.29", "Hf -4.75 1.38 -2.56"]}, "run_times": ["the ground state of a slab in VASP, in PBEsol and then r²SCAN and then HSE06, with its answer to a field (113 atoms): 3,870 s on 16 vCPUs (Intel Xeon).", "a core hole of a slab in VASP, in PBEsol and then r²SCAN and then HSE06, 3 runs (113 atoms): 1,231 to 2,491 s each on 16 vCPUs (AMD EPYC)."]}